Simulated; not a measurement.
{"series": "Defects on Ga's site in ordered InGaZnO4, at a charge of +2, as scatterers of heat", "what_changes": "the guest", "about": "These values are gathered from the members' own records, and the series may have further members that aren't given here. A pair of members is compared in the methods that have both. The methods disagree on it if two put it in opposite orders, each by more than any stated margin, and it's otherwise too close to tell if one is within that margin. Signs are counted likewise. A percentage is null where the mean size is within the margin. Agreement between methods doesn't show that they're right.", "quantities": [{"quantity": "the thermal resistivity that 1e20 defects per cm³ add at 300 K, in m K/kW", "methods_and_checks": ["Each value is from VASP's force constants in that method, our T-matrix for one defect, and phono3py's Boltzmann equation, with our own sum over the three lowest branches. HSE06 and PBEsol take part of their force constants from r²SCAN, so the three aren't independent. Scattering by free carriers is left out, and for dopants that give them the measured added resistivity is typically four times r²SCAN's. For other impurities r²SCAN's is typically off by a factor of 1.6, either way. Both missed our pass mark of 1.5. Defects nearly always lower the conductivity, so the tally of signs says little here."], "members": [{"member": "B", "note": "In r²SCAN the guest has moved 0.5 Å off the site of the Ga that it replaces, so it isn't a plain substitution.", "r²SCAN": 18.7, "HSE06": 19.9, "PBEsol": 18.4}, {"member": "P", "r²SCAN": 6.73, "HSE06": 7.12, "PBEsol": 6.44}, {"member": "V", "r²SCAN": 3.76, "HSE06": 4.47, "PBEsol": 4.01}, {"member": "As", "r²SCAN": 4.27, "HSE06": 4.46, "PBEsol": 4.46}, {"member": "Nb", "r²SCAN": 4.77, "HSE06": 4.46, "PBEsol": 4.78}, {"member": "Sb", "r²SCAN": 5.25, "HSE06": 4.88, "PBEsol": 5.41}, {"member": "Ta", "r²SCAN": 9.31, "HSE06": 8.82, "PBEsol": 9.46}], "agreement": {"all methods": {"on_each_member's_sign": {"agree": 7, "disagree": 0}, "on_each_pair's_order": {"agree": 18, "disagree": 2, "too_close_to_tell": 1}}, "HSE06 against r²SCAN": {"on_each_member's_sign": {"agree": 7, "disagree": 0}, "on_each_pair's_order": {"agree": 18, "disagree": 2, "too_close_to_tell": 1}, "mean_difference": 0.189, "mean_absolute_difference_as_percent_of_the_mean_size": 6.9, "mean_absolute_difference_in_changes_between_members_as_percent_of_their_mean_size": 13.9}, "PBEsol against r²SCAN": {"on_each_member's_sign": {"agree": 7, "disagree": 0}, "on_each_pair's_order": {"agree": 21, "disagree": 0}, "mean_difference": 0.0243, "mean_absolute_difference_as_percent_of_the_mean_size": 2.6, "mean_absolute_difference_in_changes_between_members_as_percent_of_their_mean_size": 4.9}}}, {"quantity": "the fall in the conductivity, as a mean over directions, at 300 K with 1e20 defects per cm³, in per cent", "methods_and_checks": ["Each value is from VASP's force constants in that method, our T-matrix for one defect, and phono3py's Boltzmann equation, with our own sum over the three lowest branches. HSE06 and PBEsol take part of their force constants from r²SCAN, so the three aren't independent. Scattering by free carriers is left out, and for dopants that give them the measured added resistivity is typically four times r²SCAN's. For other impurities r²SCAN's is typically off by a factor of 1.6, either way. Both missed our pass mark of 1.5. Defects nearly always lower the conductivity, so the tally of signs says little here."], "members": [{"member": "B", "note": "In r²SCAN the guest has moved 0.5 Å off the site of the Ga that it replaces, so it isn't a plain substitution.", "r²SCAN": 31.6, "HSE06": 33.7, "PBEsol": 30.0}, {"member": "P", "r²SCAN": 14.2, "HSE06": 15.4, "PBEsol": 13.1}, {"member": "V", "r²SCAN": 8.5, "HSE06": 10.2, "PBEsol": 8.6}, {"member": "As", "r²SCAN": 9.5, "HSE06": 10.2, "PBEsol": 9.4}, {"member": "Nb", "r²SCAN": 10.5, "HSE06": 10.2, "PBEsol": 10.0}, {"member": "Sb", "r²SCAN": 11.5, "HSE06": 11.1, "PBEsol": 11.2}, {"member": "Ta", "r²SCAN": 18.7, "HSE06": 18.4, "PBEsol": 18.1}], "agreement": {"margin": 1.0, "all methods": {"on_each_member's_sign": {"agree": 7, "disagree": 0}, "on_each_pair's_order": {"agree": 15, "disagree": 0, "too_close_to_tell": 6}}, "HSE06 against r²SCAN": {"on_each_member's_sign": {"agree": 7, "disagree": 0}, "on_each_pair's_order": {"agree": 15, "disagree": 0, "too_close_to_tell": 6}, "mean_difference": 0.671, "mean_absolute_difference_as_percent_of_the_mean_size": 6.4, "mean_absolute_difference_in_changes_between_members_as_percent_of_their_mean_size": 14.2}, "PBEsol against r²SCAN": {"on_each_member's_sign": {"agree": 7, "disagree": 0}, "on_each_pair's_order": {"agree": 18, "disagree": 0, "too_close_to_tell": 3}, "mean_difference": -0.586, "mean_absolute_difference_as_percent_of_the_mean_size": 4.1, "mean_absolute_difference_in_changes_between_members_as_percent_of_their_mean_size": 8.1}}}, {"quantity": "the guest's mean stiffness against being moved alone, as a change in per cent from that of the atom that it replaces", "methods_and_checks": ["Each value is from VASP's force constants in that method, our T-matrix for one defect, and phono3py's Boltzmann equation, with our own sum over the three lowest branches. HSE06 and PBEsol take part of their force constants from r²SCAN, so the three aren't independent. Scattering by free carriers is left out, and for dopants that give them the measured added resistivity is typically four times r²SCAN's. For other impurities r²SCAN's is typically off by a factor of 1.6, either way. Both missed our pass mark of 1.5."], "members": [{"member": "B", "note": "In r²SCAN the guest has moved 0.5 Å off the site of the Ga that it replaces, so it isn't a plain substitution.", "r²SCAN": 29.0, "HSE06": 43.0, "PBEsol": 38.0}, {"member": "P", "r²SCAN": 102.0, "HSE06": 121.0, "PBEsol": 109.0}, {"member": "V", "r²SCAN": 76.0, "HSE06": 89.0, "PBEsol": 83.0}, {"member": "As", "r²SCAN": 93.0, "HSE06": 110.0, "PBEsol": 93.0}, {"member": "Nb", "r²SCAN": 89.0, "HSE06": 103.0, "PBEsol": 99.0}, {"member": "Sb", "r²SCAN": 107.0, "HSE06": 125.0, "PBEsol": 109.0}, {"member": "Ta", "r²SCAN": 108.0, "HSE06": 121.0, "PBEsol": 118.0}], "agreement": {"margin": 2.0, "all methods": {"on_each_member's_sign": {"agree": 7, "disagree": 0}, "on_each_pair's_order": {"agree": 17, "disagree": 2, "too_close_to_tell": 2}}, "HSE06 against r²SCAN": {"on_each_member's_sign": {"agree": 7, "disagree": 0}, "on_each_pair's_order": {"agree": 19, "disagree": 0, "too_close_to_tell": 2}, "mean_difference": 15.4, "mean_absolute_difference_as_percent_of_the_mean_size": 17.9, "mean_absolute_difference_in_changes_between_members_as_percent_of_their_mean_size": 9.9}, "PBEsol against r²SCAN": {"on_each_member's_sign": {"agree": 7, "disagree": 0}, "on_each_pair's_order": {"agree": 18, "disagree": 1, "too_close_to_tell": 2}, "mean_difference": 6.43, "mean_absolute_difference_as_percent_of_the_mean_size": 7.5, "mean_absolute_difference_in_changes_between_members_as_percent_of_their_mean_size": 15.4}}}]}